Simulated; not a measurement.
{"formula": "C8H6O5Zn", "space_group": "C2/c", "property": "band gap", "method": {"name": "HSE06, without phonons or spin–orbit coupling, but for the values that name the coupling", "program": "dft"}, "notes": ["Coordinates of k are in the reciprocal axes of the conventional cell."], "values": {"band_gap_eV": 4.05, "gap_type": "indirect, but nearly direct", "valence_top_at": "Γ", "conduction_bottom_at": "zone-boundary point k = (0.5, 0.5, −0.5)", "least_direct_gap_eV": 4.06, "least_direct_gap_at": "zone-boundary point k = (1, 0, 0)", "band_gap_with_spin_orbit_eV": 4.05}, "structure": {"cell": {"a": 17.934, "b": 6.446, "c": 6.862, "beta": 92.5}, "sites": [["Zn", "4e", 0, 0.1897, 0.25], ["H", "8f", 0.0231, 0.4095, 0.848], ["H", "8f", 0.1392, 0.4626, 0.0701], ["H", "8f", 0.233, 0.1046, 0.3661], ["C", "8f", 0.1024, 0.0851, 0.9257], ["C", "8f", 0.1787, 0.1708, 0.9632], ["C", "8f", 0.1879, 0.3709, 0.0388], ["C", "8f", 0.2411, 0.0503, 0.9245], ["O", "4e", 0, 0.4959, 0.25], ["O", "8f", 0.0459, 0.193, 0.9653], ["O", "8f", 0.0972, 0.0947, 0.3525]], "relaxed_in": "r²SCAN+rVV10", "starting_structure": "a measured one from the Crystallography Open Database"}, "ground_state": {"method": "r²SCAN+rVV10", "program": "dft", "energy_above_hull_meV_per_atom": 148, "band_gap_eV": 3.31, "magnetic_order": "none"}, "notes_on_the_results": {"notes": ["Spin–orbit coupling doesn't change the gap in r²SCAN on this structure, and so is taken not to change HSE06's."], "on_the_method": {"known_error": "In our tests on crystals other than halides to which it gave 4 to 6 eV, HSE06 missed 14 measured band gaps by 0.4 eV on average, nearly always too narrow, and 28 edges of absorption by as much, either way."}}, "run_times": {"this_property": ["HSE06 single point with band energies (40 atoms, 15 k-points, bands at 6 k-points): 24 s on 16 vCPUs (AMD EPYC).", "r²SCAN single point (40 atoms, 24 k-points): 10 s on 4 vCPUs (AMD EPYC).", "r²SCAN single point (40 atoms, 120 k-points): 14 s on 16 vCPUs (AMD EPYC).", "r²SCAN single point with band energies, 3 runs (40 atoms, 24 k-points): from 8 s (bands at 17 k-points) to 14 s (bands at 63 k-points) on 16 vCPUs (AMD EPYC), summing to 35 s.", "r²SCAN+SOC single point with band energies (40 atoms, 24 k-points, with a search for the band edges over many further k-points): 22 s on 16 vCPUs (AMD EPYC).", "Together these used 26 vCPU-minutes.", "Of these, the runs added for a study of the band edges with spin–orbit coupling (methods run: r²SCAN, r²SCAN+SOC) used 20 vCPU-minutes.", "A calculation may also rest on runs that weren't added for it."]}}